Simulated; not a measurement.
{"formula": "FeAl2S4", "space_group": "I-42m", "property": "relaxed structure and formation energy", "method": {"name": "r²SCAN", "program": "dft", "known_error": "On compounds other than oxides and halides in our tests, it missed measured formation enthalpies by 0.06 eV per atom and volumes by 1.6% on average. Its competing phases and elements may have used any of our builds. Put on one zero, their energies agreed within 0.13 meV per atom in nine of ten, but about one magnetic run in fifty ended in another state."}, "notes": ["A learned potential took the relaxation's first steps, and DFT finished it. No distortion of lower symmetry was looked for, except any that an order of spins or orbitals brings, so the crystal may be unstable against one.", "The hull is built from a list of measured and predicted phases of these elements, in the same method. Most of those were relaxed by a learned potential and then loosely by DFT, which in a few left the potential's cell as it was.", "In our tests the cohesive energies of 22 transition metals missed by 0.4 eV per atom on average, and a compound carries its elements' errors in proportion.", "Its gap is called direct or indirect in the zone of the magnetic cell, which is twice as large as the crystal's primitive cell and folds its bands.", "r²SCAN can choose the wrong magnetic order, or give one to a crystal that really has none."], "caution": "Some of these results are doubtful; see the notes after them.", "values": {"formation_energy_eV_per_atom": -1.05, "energy_above_hull_meV_per_atom": 0, "cohesive_energy_eV_per_atom": 4.43, "band_gap_eV": 1.07, "gap_is_direct": true, "least_direct_gap_eV": 1.07, "density_g_per_cm3": 2.7, "volume_Å3_per_atom": 20.93, "magnetic_order": "antiferromagnetic", "kind_of_order_is_decided_in_this_method": true, "net_moment_μB_per_formula_unit": 0.0, "dimensions_of_bonding": 3, "is_polar": false, "nearest_neighbours_Å": {"Al–S": 2.27, "Fe–S": 2.33}, "neighbours": {"Fe": "4 S at 2.33 Å [FeS₄ tetrahedron]", "Al": "4 S at 2.27 Å [AlS₄ tetrahedron]", "S": "2 Al at 2.27 Å and 1 Fe at 2.33 Å"}, "shortest_distances_of_other_pairs_Å": {"Al–Al": 3.65, "Fe–Al": 3.77}, "lowest_mixture_of_other_formulas": [{"formula": "Al2S3", "space_group": "I4_1/amd", "share_of_atoms": 0.714, "formation_energy_eV_per_atom": -1.244, "structure_is_from": "the Materials Project"}, {"formula": "FeS", "space_group": "P4/nmm", "share_of_atoms": 0.286, "formation_energy_eV_per_atom": -0.55, "structure_is_from": "the Materials Project"}], "energy_above_that_mixture_meV_per_atom": -4}, "structure": {"cell": {"a": 5.166, "c": 10.981}, "sites": [["Fe", "2a", 0, 0, 0], ["Al", "4d", 0, 0.5, 0.25], ["S", "8i", 0.245, 0.245, 0.3726]], "relaxed_in": "r²SCAN", "before_relaxation": {"source": "a calculated one from the Alexandria database", "space_group": "I-42m", "cell": {"a": 5.194, "c": 10.966}, "sites": [["Fe", "2a", 0, 0, 0], ["Al", "4d", 0, 0.5, 0.25], ["S", "8i", 0.2461, 0.2461, 0.374]]}}, "notes_on_the_results": {"notes": ["Through its 4 S, Fe shares corners with 8 Al. Through its 4 S, Al shares corners with 4 Fe and 4 Al (Al–S–Al 107°).", "The formation energy is relative to ferromagnetic bcc Fe, fcc Al and orthorhombic S₈.", "Another structure of this formula, one built by analogy with a form of MnAl₂S₄, in space group Fd-3m, lies 4 meV per atom above the crystal, which counts as a tie, and its volume is about 14% smaller.", "Without a U, the gap in r²SCAN of a compound with moments on an open d shell can be several times too narrow."]}, "run_times": {"relaxation_and_ground_state": ["The learned potential PET-OMat, first guess at the structure, which DFT may not use (7 atoms): 12 s on 4 vCPUs (Intel Xeon).", "r²SCAN single point, 9 runs: from 4 s (7 atoms, 75 k-points, spin-polarised) to 12 s (14 atoms, 64 k-points, spin-polarised, light settings) on 4 vCPUs (AMD EPYC), summing to 63 s.", "r²SCAN single point (14 atoms, 128 k-points, spin-polarised): 11 s on 16 vCPUs (AMD EPYC).", "r²SCAN relaxation (7 atoms, 147 k-points, spin-polarised, 6 steps): 11 s on 4 vCPUs (AMD EPYC).", "r²SCAN single point with band energies, 2 runs (14 atoms, 128 k-points, spin-polarised): 19 s (bands at 77 k-points) and 19 s (bands at 50 k-points) on 16 vCPUs (AMD EPYC).", "Together these used 19 vCPU-minutes."]}}